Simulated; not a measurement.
{"formula": "GaN", "space_group": "P6_3mc", "property": "point defect", "of": {"defect": "Cr on Ga's site"}, "method": {"name": "HSE06 supercell at one k-point, with the atoms relaxed from where r²SCAN left them after a search in PBEsol, and corrected for its size, with r²SCAN's changes of energy in a larger supercell of 140 atoms", "program": "VASP 6.6.1, with our DFT code for the band gap and the permittivities, and pydefect 0.10.1 for the correction", "known_error": "Twelve levels of V to Ni in five semiconductors, none an oxide or halide, lay 0.2 eV too near the valence band on average and up to 0.75; those tests had no larger supercell and no relaxation in the hybrid."}, "notes": ["Charges from +3 to −3 were calculated, in a supercell of 72 atoms whose images lie 9.5 Å apart. There, at one mean-value k-point, away from Γ, VASP relaxed 37 defect structures with PBEsol, and then, with r²SCAN, the best at each charge that the defect held. A relaxation stops, often at its first step in the second functional, once it is predicted to gain under 4 meV more in the first or 8 meV in the second, and that gain is counted. One that runs out of steps may have up to 50 meV left. The size correction (after Kumagai and Oba) uses a static permittivity of 9.6 to 10.6 by axis.", "Only the nearest neighbours are listed, so longer bonds may be left out.", "The remaining notes are on the crystal's structure and ground state.", "The gap in r²SCAN is typically 20 to 30% too narrow, by our tests."], "caution": "Some of these results are doubtful; see the notes after them.", "structure": {"cell": {"a": 3.183, "c": 5.183}, "sites": [["Ga", "2b", "1/3", "2/3", 0], ["N", "2b", "1/3", "2/3", 0.3768]], "relaxed_in": "r²SCAN", "starting_structure": "a calculated one from the Materials Project"}, "values": {"host_band_gap_eV": 3.2, "stable_charges": [1, 0, -1], "transition_levels": [{"charges": "+1/0", "above_valence_band_eV": 2.07, "below_conduction_band_eV": 1.13}, {"charges": "0/-1", "above_valence_band_eV": 3.05, "below_conduction_band_eV": 0.15}], "capture_of_a_carrier": {"charge_before": 0, "captures": "hole", "zero_phonon_line_eV": 2.07, "relaxation_energy_eV": 0.72, "mean_phonon_energy_meV": 76, "huang_rhys_factor": 9.5, "classical_barrier_to_nonradiative_capture_eV": 0.63, "emission_peak_if_radiative_eV": 1.35, "emission_width_at_300_K_eV": 0.58}}, "ground_state": {"method": "r²SCAN", "program": "our DFT code", "energy_above_hull_meV_per_atom": 0, "magnetic_order": "none"}, "notes_on_the_results": {"notes": ["VASP then relaxed the perfect cell and six of the defect's structures in HSE06, on the same lattice. The perfect cell's atoms hardly moved. The valence-band top is the perfect cell's highest level, moved by r²SCAN's step from its k-point to the true top, and the gap of 3.2 eV is HSE06's by our DFT code.", "With r²SCAN, VASP also relaxed the states that are stable or nearly so in a larger supercell, of 140 atoms whose images lie 12.2 Å apart, and corrected them likewise. That changed their energies by −0.07 eV at +3, +0.07 eV at +2, +0.07 eV at +1, +0.09 eV at 0 and −0.07 eV at −1. HSE06 wasn't run in that cell, and its energies at those charges are given the same changes.", "As the Fermi level rises through the gap, the defect's charge goes from +1 to 0, then −1. (+1/0) lies 2.07 eV above the valence-band top and 1.13 eV below the conduction-band bottom. (0/−1) lies 3.05 eV above the valence-band top and 0.15 eV below the conduction-band bottom.", "Counting from the valence-band top, the study from r²SCAN's energies, in the same gap, has (+3/+2) at 0.03 eV; (+2/+1) at 0.29 eV; (+1/0) at 2.37 eV.", "At a charge of +1, with two unpaired electrons and 88% of the atoms' spin on one Cr, it has 4 N at 1.87 Å, where Ga had 4 N at 1.95 Å. At a charge of 0, with three unpaired electrons and 93% of the atoms' spin on one Cr, it has 4 N at 1.95 to 1.97 Å, where Ga had 4 N at 1.95 Å. At a charge of −1, with four unpaired electrons and 95% of the atoms' spin on one Cr, it has 4 N at 2.06 Å, where Ga had 4 N at 1.95 Å.", "The defect's own relaxation in HSE06 gained 0.04 eV at +3, 0.02 eV at +2, 0.00 eV at +1, 0.01 eV at 0, 0.03 eV at −1 and 0.06 eV at −2.", "At a charge of 0 the defect can capture a hole from the valence-band top, which frees 2.07 eV. The atoms then move, by 1.2 amu^½ Å in mass-weighted distance, and give 0.72 eV to phonons, so the emission peaks at 1.35 eV. Of that relaxation, 0.17 eV is the correction for the cell's size, mostly for the ions' polarisation beyond it. The motion and its forces are only those within the cell. By the forces that set off that motion, the phonons' mean energy is 76 meV, and so the Huang–Rhys factor is 9.5. That makes the band 0.55 eV wide at half its height in the cold, and 0.58 eV at 300 K. The two states' parabolas cross 0.63 eV up, which is the classical barrier to capture without light. Any error in HSE06's gap passes into these energies. Stiff modes rule the phonons' mean energy, so the Huang–Rhys factor is a lower bound. This isn't the light of a transition within Cr's own d or f shells, which wasn't calculated. In our one test, HSE06 put the emission of C in GaN 0.6 eV too low.", "At a charge of +1 at least one starting structure didn't settle, or rearranged the whole cell, and is left out. Where Cr has a partly filled d or f shell, its levels are less sure, since its starting structures and spins are r²SCAN's, and a hybrid too can misplace such a shell.", "HSE06 often makes so wide a gap too narrow, by a few tenths of an eV or, in the widest, by over 2 eV, so levels may lie further from one edge or both than is given, and one just inside the true gap may be missed."]}, "run_times": {"this_property": ["Our DFT code, r²SCAN single point (4 atoms, 245 k-points): 5 s on 4 vCPUs (AMD EPYC).", "Our DFT code, HSE06 single point (4 atoms, 245 k-points): 9 s on 16 vCPUs (AMD EPYC).", "Our DFT code, r²SCAN single point with band energies (4 atoms, 486 k-points, bands at 4 k-points): 3 s on 4 vCPUs (AMD EPYC).", "Our DFT code, r²SCAN DFPT Γ-point phonons, permittivity and Born charges with their ground state (4 atoms, 486 k-points, 486-point k-mesh for the density and further k-points of its own for the field's response): 17 s on 4 vCPUs (AMD EPYC).", "pydefect, finite-size charge corrections, 47 runs: 2 to 3 s each on 4 vCPUs, summing to 1.9 min.", "Its runs, timed or not, include those on the perfect crystal, and the semilocal search for the defect's structures."]}}